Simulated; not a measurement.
{"formula": "BaSrSi4O4N4", "space_group": "P1", "property": "effective masses", "method": {"name": "r²SCAN without spin–orbit coupling or phonons, as the bare bands' conductivity masses, averaged over each edge's carriers at 300 K", "program": "The DFT code and BoltzTraP2 26.3.1", "known_error": "We have no test on bands as narrow as its holes', whose masses depend strongly on the functional, and whose real carriers often hop as small polarons, while in our tests the electrons' masses of 12 semiconductors were 8% off HSE06's."}, "notes": ["A carrier's mass is the harmonic mean over directions.", "The distance to the next band is the least at one k-point, among the states within 0.1 eV of the edge.", "The remaining notes are on the crystal's structure and ground state.", "The gap in r²SCAN is typically 20 to 30% too narrow, by our tests."], "structure": {"cell": {"a": 7.294, "b": 7.283, "c": 7.281, "alpha": 82.16, "beta": 80.98, "gamma": 81.03}, "sites": [["Ba", "1a", 0, 0, 0], ["Ba", "1a", 0.1111, 0.9918, 0.474], ["Sr", "1a", 0.1237, 0.47, 0.9653], ["Sr", "1a", 0.9845, 0.5264, 0.5078], ["Si", "1a", 0.4462, 0.6519, 0.2044], ["Si", "1a", 0.4553, 0.1535, 0.7071], ["Si", "1a", 0.4552, 0.5555, 0.606], ["Si", "1a", 0.4639, 0.0611, 0.1043], ["Si", "1a", 0.6446, 0.878, 0.4262], ["Si", "1a", 0.656, 0.3803, 0.9258], ["Si", "1a", 0.6578, 0.7761, 0.8298], ["Si", "1a", 0.661, 0.2815, 0.3327], ["O", "1a", 0.2266, 0.668, 0.1828], ["O", "1a", 0.2336, 0.1782, 0.6967], ["O", "1a", 0.2369, 0.6387, 0.6439], ["O", "1a", 0.2502, 0.1606, 0.1336], ["O", "1a", 0.8608, 0.8371, 0.3371], ["O", "1a", 0.8718, 0.3526, 0.8314], ["O", "1a", 0.8796, 0.3053, 0.3195], ["O", "1a", 0.8802, 0.7854, 0.7993], ["N", "1a", 0.493, 0.8643, 0.2671], ["N", "1a", 0.5046, 0.3628, 0.768], ["N", "1a", 0.5114, 0.4837, 0.384], ["N", "1a", 0.5216, 0.9839, 0.8848], ["N", "1a", 0.5946, 0.1, 0.4995], ["N", "1a", 0.5939, 0.5999, 1.0015], ["N", "1a", 0.601, 0.7184, 0.6216], ["N", "1a", 0.6201, 0.2155, 0.1205]], "relaxed_in": "r²SCAN", "starting_structure": "a calculated one from the Alexandria database"}, "values": {"electron_mass_mₑ": 1.3, "electron_masses_by_direction_mₑ": {"at 5° from c": 0.79, "at 12° from the normal to the ac plane": 1.7, "at 3° from the normal to the bc plane": 2.3}, "electron_density_of_states_mass_mₑ": 1.4, "effective_density_of_conduction_states_at_300_K_per_cm3": 4.3e+19, "conduction_bottom_at": "Γ", "distance_to_the_next_conduction_band_eV": 0.03, "hole_mass_mₑ": 3.5, "hole_masses_by_direction_mₑ": {"at 4° from [011]": 2.0, "along [01−1]": 3.4, "at 4° from the normal to the bc plane": 15}, "hole_density_of_states_mass_mₑ": 4.1, "effective_density_of_valence_states_at_300_K_per_cm3": 2.1e+20, "valence_top_at": "Γ", "distance_to_the_next_valence_band_eV": 0.3}, "ground_state": {"method": "r²SCAN", "program": "dft", "energy_above_hull_meV_per_atom": 2, "magnetic_order": "none"}, "run_times": {"this_property": ["r²SCAN single point with band energies, 5 runs (28 atoms, 36 k-points): from 25 s (bands at 85 k-points) to 70 s (bands at 320 k-points) on 16 vCPUs (AMD EPYC), summing to 4.4 min.", "BoltzTraP2, band interpolation and Boltzmann transport (28 atoms, 5 bands, 602 irreducible k-points): 5 s on 4 vCPUs (AMD EPYC).", "Together these used 70 vCPU-minutes."]}}